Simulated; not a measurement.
{"formula": "MgHgZn2S4", "space_group": "I-42m", "property": "point defect", "of": {"defect": "S vacancy"}, "method": {"name": "HSE06 supercell at one k-point, with the atoms held where r²SCAN left them after a search in PBEsol, and corrected for its size", "program": "VASP 6.6.1, with our DFT code for the band gap and the permittivities, and pydefect 0.10.1 for the correction", "known_error": "Seven anion vacancies' levels were 0.5 eV from measured ones on average."}, "notes": ["VASP then ran HSE06 on four of the defect's structures and on the perfect cell, with the atoms held. Those are the states that were stable in r²SCAN or might become so, and the hybrid hasn't tested any other charge. The valence-band top is the perfect cell's highest level, moved by r²SCAN's step from its k-point to the true top, and the gap of 2.7 eV is HSE06's by our DFT code. These values leave out spin–orbit coupling, which hardly changes the ground state's gap.", "Only the nearest neighbours are listed, so longer bonds may be left out.", "The remaining notes are on the crystal's structure and ground state.", "The gap in r²SCAN is typically 20 to 30% too narrow, by our tests."], "caution": "Some of these results are doubtful; see the notes after them.", "structure": {"cell": {"a": 5.544, "c": 11.337}, "sites": [["Mg", "2a", 0, 0, 0], ["Hg", "2b", 0, 0, 0.5], ["Zn", "4d", 0, 0.5, 0.25], ["S", "8i", 0.2406, 0.2406, 0.1358]], "relaxed_in": "r²SCAN", "starting_structure": "a calculated one from the Alexandria database"}, "values": {"host_band_gap_eV": 2.68, "stable_charges": [2, 0], "transition_levels": [{"charges": "+2/0", "above_valence_band_eV": 1.22, "below_conduction_band_eV": 1.46}]}, "ground_state": {"method": "r²SCAN", "program": "our DFT code", "energy_above_hull_meV_per_atom": 31, "magnetic_order": "none"}, "notes_on_the_results": {"notes": ["Charges from +2 to −2 were calculated, in a supercell of 48 atoms whose images lie 10.4 Å apart. There, at one mean-value k-point, away from Γ, VASP relaxed 14 defect structures with PBEsol, and then, with r²SCAN, the best at each charge that the defect held. A relaxation stops, often at its first step in the second functional, once it is predicted to gain under 4 meV more in the first or 8 meV in the second, and that gain is counted. One that runs out of steps may have up to 50 meV left. The size correction (after Kumagai and Oba) uses a static permittivity of 9.9.", "As the Fermi level rises through the gap, the defect's charge goes from +2 to 0. (+2/0) lies 1.22 eV above the valence-band top and 1.46 eV below the conduction-band bottom. It takes more than one electron at once (negative U), and there the charge +1 lies 0.50 eV higher. No negative state was found to be stable in the gap.", "Counting from the valence-band top, the study from r²SCAN's energies, in the same gap, has (+2/0) at 1.07 eV.", "At a charge of +2, its 2 nearest Zn (at first 2.35 Å away) move about 0.6 Å outwards, its nearest Mg (at first 2.44 Å away) moves about 0.55 Å outwards, and its nearest Hg (at first 2.55 Å away) moves about 0.55 Å outwards. At a charge of 0, one Hg atom nearby moves 1.3 Å towards the site, and then has 1 Mg at 2.83 Å, 3 S at 2.89 to 3.11 Å and 2 Zn at 3.19 to 3.43 Å.", "HSE06 often makes so wide a gap too narrow, by a few tenths of an eV or, in the widest, by over 2 eV, so levels may lie further from one edge or both than is given, and one just inside the true gap may be missed."]}, "run_times": {"this_property": ["Our DFT code, r²SCAN single point (8 atoms, 75 k-points): 6 s on 4 vCPUs (AMD EPYC).", "Our DFT code, HSE06 single point (8 atoms, 75 k-points): 24 s on 16 vCPUs (AMD EPYC).", "Our DFT code, r²SCAN single point with band energies (8 atoms, 147 k-points, bands at 4 k-points): 8 s on 4 vCPUs (AMD EPYC).", "Our DFT code, r²SCAN DFPT Γ-point phonons, permittivity and Born charges with their ground state (8 atoms, 5×5×5 k-mesh, further k-points of its own for the field's response): 35 s on 16 vCPUs (AMD EPYC).", "pydefect, finite-size charge corrections, 18 runs: 2 to 3 s each on 4 vCPUs (AMD EPYC), summing to 46 s.", "Its runs, timed or not, include those on the perfect crystal, and the semilocal search for the defect's structures."]}}